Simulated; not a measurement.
{"formula": "La5Sn3I", "space_group": "P6_3/mcm", "property": "magnetic ground state among collinear orders", "method": {"name": "r²SCAN", "program": "dft", "known_error": "On metals with no moment on V to Ni or in an f shell in our tests, it told rightly whether a magnet has a net moment or is an antiferromagnet in 4 of 7, gave moments to 7 of 18 that have no magnetic order, and made weak magnets' moments several times too large. Its competing phases and elements may have used one too. Put on one zero, their energies agreed within 0.13 meV per atom in nine of ten, but about one magnetic run in fifty ended in another state."}, "notes": ["The moments are spins alone, and a site's is that within a sphere whose radius is about 0.4 of its atom's shortest bond.", "A label such as La1 counts that element's sites, in the structure's order.", "The values with spin–orbit coupling rest on a further run, with no atom moved and the spins started along c. All the others leave it out.", "The polarisation is averaged over about 0.1 eV.", "r²SCAN can give a metal moments that are too large, or that the real one lacks, and can choose the wrong order."], "caution": "Some of these results are doubtful; see the notes after them.", "values": {"magnetic_order": "ferromagnetic", "kind_of_order_is_decided_in_this_method": true, "net_moment_μB_per_formula_unit": 2.0, "magnetisation_T": 0.078, "site_moments_μB": {"La1": 0.33, "La2": 0.14, "Sn": -0.08}, "spin_polarisation_at_fermi_level_percent": 91, "with_spin_orbit": {"sizes_of_spin_moments_μB": {"La": {"from": 0.13, "to": 0.34}}, "net_spin_moment_μB_per_formula_unit": 1.98}, "without_it_on_the_same_k_points": {"sizes_of_spin_moments_μB": {"La": {"from": 0.13, "to": 0.34}}, "net_spin_moment_μB_per_formula_unit": 1.97}, "list_of_orders": [{"order": "parallel spins", "energy_meV_per_magnetic_atom": 0}, {"order": "spins opposed in half of the La1–La1 pairs at 3.58 Å and none at 5.65 Å", "energy_meV_per_magnetic_atom": 37}, {"order": "spins opposed in none of the La1–La1 pairs at 3.58 Å and 1/3 at 5.65 Å", "energy_meV_per_magnetic_atom": 38}, {"order": "spins opposed in none of the La1–La1 pairs at 3.58 Å and 2/3 at 5.65 Å (0.2 μB on La)", "energy_meV_per_magnetic_atom": 55}, {"order": "spins opposed in all of the La1–La1 pairs at 3.58 Å and none at 5.65 Å (0.2 μB on La)", "energy_meV_per_magnetic_atom": 61}]}, "structure": {"cell": {"a": 9.794, "c": 7.164}, "sites": [["La", "4d", "1/3", "2/3", 0], ["La", "6g", 0.278, 0, 0.25], ["Sn", "6g", 0.6151, 0, 0.25], ["I", "2b", 0, 0, 0]], "relaxed_in": "r²SCAN", "starting_structure": "a measured one from the Crystallography Open Database"}, "ground_state": {"method": "r²SCAN", "program": "dft", "energy_above_hull_meV_per_atom": 0}, "notes_on_the_results": {"notes": ["By their coarse meshes of k-points, the list's energies can be several meV off.", "Its volume ends 5% larger than in the measured structure from which it began, which is beyond the usual error.", "This is the lowest state found from 13 collinear starts. The list's distances and energies, per magnetic atom, are from rougher runs with fewer k-points, on the structure relaxed from parallel spins. With the two compared states relaxed and with the full k-points, the best other state lies 37 meV per magnetic atom higher. The list leaves out further states, from +57 up. The atoms that count as magnetic here are 2/5 of the La."]}}